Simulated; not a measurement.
{"material": "FeAl on AlN(000-1)", "family": "contacts to nitride semiconductors", "design": {"semiconductor": "AlN", "face": "(000-1)", "contact": "FeAl"}, "method": "Our DFT code. The contact is strained by up to 7% to fit the semiconductor's face, in up to eight orientations. For each, the learned potential PET-MAD searches where the two crystals end and how their outer atoms lie. Cells are ranked by its interface energy plus its energy for straining 1 nm of the contact. The lowest four, of those within 0.4 J/m² of the lowest, are relaxed in r²SCAN with PAW at 480 eV. Each alternates semiconductor and contact, with no vacuum and two interfaces, which are searched separately. Unless the face is polar, its barrier is the mean of the two. The electrostatic potential in the semiconductor's middle places the bulk's HSE06 band edges against r²SCAN's Fermi level, and the result is the mean over the cells. A cell's k-mesh is shifted to leave out the zone's centre and its other high-symmetry points, so that r²SCAN's narrow gap holds the Fermi level back less. VASP supplied the edges' small steps from the k-mesh to the true extrema, and the valence edge's rise by spin–orbit coupling.", "check_against_measurements": {"summary": "This method failed its comparison with measurements on such contacts. Against published electron barriers of 13 contacts on GaN and AlN, it was 1.16 eV off (root mean square), though studies of n-type and p-type layers differ by more than that among themselves. Within one study, the difference between two contacts was 1.00 eV off, which is worse than the 0.42 eV of predicting none. AlGaN₂, BN, most compounds and interface energies are unchecked. That comparison came before the search was made to favour stoichiometric faces, and a rerun of most of its cases was still worse than predicting none. The calculated gaps of GaN and AlN are 3.15 and 5.61 eV, against a measured 3.43 (Liu et al., MRS Proceedings) and 6.02 (Physical Review B 82, 075208, 2010). So these values are this method's, and aren't known to be a real contact's.", "properties": {}}, "no_result": "1 of its 1 cells gave no result, as their electrons didn't reach self-consistency, their distances or energies were impossible, or their runs were lost.", "run_times": ["structure search with the learned potential PET-MAD (187 atoms): 755 s on 16 vCPUs (AMD EPYC)."]}